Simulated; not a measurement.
{"formula": "NiSi64", "space_group": "P-43m", "property": "band gap", "method": {"name": "HSE06, without phonons or spin–orbit coupling, but for the values that name the coupling", "program": "dft", "known_error": "In our tests on eight compounds of Cr, Fe, Co or Ni without moments, HSE06's gap was always wider than the measured one, by 0.5 to 2.3 eV, about as much as it lay above plain r²SCAN's."}, "notes": ["Whether the gap is direct is left open, since the calculated cell is nearly 32 copies of a smaller one, whose bands it folds together."], "structure": {"cell": {"a": 10.888}, "sites": [["Ni", "1a", 0, 0, 0], ["Si", "4e", 0.1268, 0.1268, 0.1268], ["Si", "4e", 0.2513, 0.2513, 0.2513], ["Si", "4e", 0.625, 0.625, 0.625], ["Si", "4e", 0.7499, 0.7499, 0.7499], ["Si", "6f", 0.2493, 0, 0], ["Si", "6g", 0.2501, 0.5, 0.5], ["Si", "12h", 0.2496, 0.5, 0], ["Si", "12i", 0.125, 0.125, 0.6256], ["Si", "12i", 0.3753, 0.3753, 0.1247]], "relaxed_in": "r²SCAN", "starting_structure": "a calculated one from the Open Quantum Materials Database"}, "values": {"band_gap_eV": 0.99, "gap_type": null, "least_direct_gap_eV": null, "band_gap_with_spin_orbit_eV": 0.99}, "ground_state": {"method": "r²SCAN", "program": "dft", "energy_above_hull_meV_per_atom": 30, "band_gap_eV": 0.54, "magnetic_order": "none"}, "notes_on_the_results": {"notes": ["Spin–orbit coupling doesn't change the gap in r²SCAN on this structure, and so is taken not to change HSE06's."]}, "run_times": {"this_property": ["HSE06 single point (65 atoms, 4 k-points): 15 s on 32 vCPUs (AMD EPYC).", "r²SCAN+SOC single point with band energies (65 atoms, 3×3×3 k-mesh, with a search for the band edges over many further k-points): 4.1 min on 16 vCPUs (AMD EPYC).", "Together these used 73 vCPU-minutes.", "Of these, the runs added for a study of the band edges with spin–orbit coupling (methods run: r²SCAN+SOC) used 65 vCPU-minutes.", "A calculation may also rest on runs that weren't added for it."]}}